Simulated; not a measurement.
{"formula": "CaRh6Sb4", "space_group": "P-6m2", "property": "electric field gradients and quadrupole couplings", "method": {"name": "r²SCAN", "program": "dft", "known_error": "In our tests on 74 crystals, 83 quadrupole couplings of various elements lay typically 10% from the measured ones, and within 25% four times in five, though small ones can be far off."}, "notes": ["The gradients are for atoms at rest. Vzz is the tensor's principal value of largest size. A coupling is the size of eQVzz/h, for the isotope's tabulated quadrupole moment Q (Stone, IAEA, INDC(NDS)-0833, 2021). A site's number counts its element's sites in the structure's order.", "Spin–orbit coupling is left out, which can move the gradients at and beside Sb. In our tests it moved some heavy elements' by next to nothing, and Bi's in Bi₂Se₃ by over half."], "caution": "Some of these results are doubtful; see the notes after them.", "values": {"sites": {"Ca": {"Vzz_1e21_V_per_m2": -0.92, "asymmetry": 0.0, "isotope": "43Ca", "quadrupole_coupling_size_MHz": 0.909, "highest_NQR_line_MHz": 0.195}, "Rh1": {"Vzz_1e21_V_per_m2": -1.62, "asymmetry": 0.2}, "Rh2": {"Vzz_1e21_V_per_m2": 2.75, "asymmetry": 0.1}, "Sb1": {"Vzz_1e21_V_per_m2": -4.1, "asymmetry": 0.0, "Vzz_axis": "along c", "isotope": "121Sb", "quadrupole_coupling_size_MHz": 53.8, "highest_NQR_line_MHz": 16.1}, "Sb2": {"Vzz_1e21_V_per_m2": -11.6, "asymmetry": 0.86, "Vzz_axis": "at right angles to c", "isotope": "121Sb", "quadrupole_coupling_size_MHz": 152, "highest_NQR_line_MHz": 41.1}}}, "structure": {"cell": {"a": 7.601, "c": 3.982}, "sites": [["Ca", "1a", 0, 0, 0], ["Rh", "3j", 0.5356, 0.4644, 0], ["Rh", "3k", 0.2019, 0.7981, 0.5], ["Sb", "1c", "1/3", "2/3", 0], ["Sb", "3k", 0.8111, 0.1889, 0.5]], "relaxed_in": "r²SCAN", "starting_structure": "a calculated one, made by putting other elements into a structure from the Materials Project or the Crystallography Open Database and relaxing it with the learned potential PET-OMat"}, "ground_state": {"method": "r²SCAN", "program": "dft", "energy_above_hull_meV_per_atom": 0, "magnetic_order": "none"}, "notes_on_the_results": {"notes": ["By Löwdin's projections, Sb1's p orbital along the axis of Vzz holds 1.10 electrons, and the two across it 1.08 each on average; Sb2's p orbital along the axis of Vzz holds 1.15 electrons, and the two across it 1.10 each on average. These counts move charge from anions to cations, so they compare only between sites with like neighbours, and to about 0.03 electron. In our tests an imbalance of under 0.2 electron followed the gradient poorly.", "At Ca, Rh1 and Rh2, a coarser mesh of k-points may change the gradient by up to a quarter, or by 0.04 × 10²¹ V/m² where it is small.", "Where the asymmetry is near 1, Vzz's sign and axis say little."]}, "run_times": {"this_property": ["r²SCAN single point with electric field gradients (11 atoms, 1,296 k-points): 19 s on 16 vCPUs (AMD EPYC).", "r²SCAN single point with electric field gradients (11 atoms, 637 k-points): 27 s on 4 vCPUs (AMD EPYC).", "r²SCAN single point (11 atoms, 637 k-points): 39 s on 4 vCPUs (AMD EPYC).", "Together these used 9.5 vCPU-minutes."]}}